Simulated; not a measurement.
{"material": "amorphous Ge₂₉Sb₁₉Si₁₃Se₃₉", "nominal_atomic_percent": {"Ge": 29.0, "Sb": 19.0, "Se": 39.0, "Si": 13.0}, "how_its_cells_were_made": "A learned potential (a NEP) cooled 6 melts of about 100 atoms (starting temperature 1200 K) at 0.7 K/ps, under 0.3 GPa, and another, PET-MAD, annealed them. VASP, in r²SCAN+rVV10 without spin, then relaxed each glass's atoms and volume at 0 K. The melts were cooled under a load, which was chosen to bring six trial glasses near their measured densities. So fast a quench leaves more disorder than a real glass has, and the composition may really crystallise or unmix.", "cells": 6, "density": {"method": "The volume that VASP's r²SCAN+rVV10 gave after the learned potential's quench.", "known_error": "It was about 4% under the measured density in 32 chalcogenide glasses and films.", "g_per_cm3": 4.61}, "thermal_conductivity": {"method": "Calculated by the harmonic theory of Allen and Feldman, in r²SCAN+rVV10 without spin, by our plane-wave PAW DFT code. That relaxed each cell's atoms again at its volume, to 0.003 eV/Å, and found its force constants by perturbation theory, at 300 eV and Γ. They were interpolated to 4×4×4 wavevectors, with the long-ranged forces of the Born charges. Those forces are left out in cells 1, 2, 4, 5 and 6, and the levels there are smeared by 0.05 eV. A mode's diffusivity sums its couplings to the others by the heat flux, and we gave that sum's delta function a Gaussian's standard deviation of 0.43 to 0.47 meV, which is four spacings of the lower half of the modes. The modes have Bose–Einstein statistics, and the structure is frozen at every temperature. Anharmonicity, the long free paths of sound waves, any electrons' heat and a film's interfaces are left out.", "known_error": "It usually reads low, and it failed its check on changes. For about 35 chalcogenide glasses and films at room temperature, it gave a median of about 0.75 of the measured value, and 0.6 to 1.15 for eight in ten. Most bulk selenides read about 0.7, as did Ge₂Sb₂Te₅, the best-measured film, while one laboratory's films and two Te-rich glasses mostly read high. It followed the changes among bulk Ge–Ga–Se glasses, but among like tellurides it did worse than assuming none. Other temperatures are unchecked, and many such glasses soften or crystallise below 600 K.", "numerical_tests": "In tests on about ten chalcogenide cells, another k-point moved the value at 300 K by up to 4%, and the recommended 500 eV by about 1% at most. Leaving out the Born charges' forces lowered it by 2 to 6%. VASP's force constants, with our own sum, gave 7% more in one cell. Twice the atoms moved GeSe₂'s by −1 ± 3%.", "at_300_k_w_per_m_k": 0.165, "its_standard_error_over_the_cells": 0.005, "by_cell_at_300_k_w_per_m_k": {"1": 0.154, "2": 0.167, "3": 0.15, "4": 0.176, "5": 0.178, "6": 0.167}, "thermal_diffusivity_at_300_k_mm2_per_s": 0.121, "by_temperature_w_per_m_k": {"100 K": 0.149, "150 K": 0.158, "200 K": 0.162, "250 K": 0.164, "300 K": 0.165, "400 K": 0.166, "500 K": 0.167, "600 K": 0.167}, "notes_on_the_results": {"cautions": ["Cell 6: Its response to a field was very uneven, or off by over 10% by the program's estimate, so it was run again without the field."]}}, "minimum_thermal_conductivity": {"method": "Cahill and Pohl's formula, for comparison, with the speeds of sound from Voigt's averages of VASP's r²SCAN+rVV10 elastic constants. For those a learned potential proposed how the ions follow a strain.", "known_error": "It reads high. For about 35 chalcogenides, the value at 300 K was a median 1.3 times the measured one, and 1.1 to 2.1 for eight in ten. Such cells' Young's moduli average about 14% under the measured ones, so the speeds are probably a little low.", "longitudinal_and_transverse_speeds_km_per_s": [2.86, 1.62], "at_300_k_w_per_m_k": 0.36, "at_high_temperature_w_per_m_k": 0.37}, "thermodynamics": {"method": "Our harmonic sums over the same r²SCAN+rVV10 modes of our DFT code, at constant volume.", "known_error": "They weren't checked against measurements. They leave out anharmonicity, expansion, the glass transition and the configurational entropy.", "heat_capacity_j_per_g_k": {"100 K": 0.208, "150 K": 0.251, "200 K": 0.274, "250 K": 0.287, "300 K": 0.295, "400 K": 0.304, "500 K": 0.309, "600 K": 0.311}, "vibrational_entropy_at_300_k_j_per_k_and_mole_of_atoms": 38.2, "zero_point_energy_mev_per_atom": 30.7}, "vibrations": {"method": "Our sums over the same harmonic r²SCAN+rVV10 modes and Allen–Feldman diffusivities of our DFT code, with the cells pooled. A participation ratio is 1 where all atoms share a mode's energy equally.", "known_error": "They weren't checked against measurements. In four cells of various glasses, VASP's wavenumbers agreed within about 5 cm⁻¹ (root mean square). So small a cell describes the lowest band poorly, and overstates a localised mode's participation ratio.", "columns": ["per cent of the modes", "their mean diffusivity in mm²/s", "per cent of the conductivity at 300 K", "their mean participation ratio at Γ", "per cent of the infrared intensity at Γ, by the Born charges of cell 3"], "by_wavenumber_per_cm": {"0 to 50": [11.9, 0.36, 37.7, 0.4, 0.9], "50 to 100": [25.9, 0.187, 42.4, 0.43, 4.3], "100 to 150": [16.3, 0.085, 11.9, 0.32, 4.3], "150 to 200": [13.0, 0.039, 4.3, 0.18, 8.6], "200 to 250": [13.9, 0.022, 2.5, 0.13, 9.3], "250 to 300": [6.5, 0.009, 0.5, 0.07, 6.7], "300 to 350": [1.9, 0.004, 0.1, 0.03, 5.3], "350 to 400": [4.0, 0.01, 0.3, 0.04, 29.9], "400 to 450": [4.6, 0.014, 0.4, 0.05, 24.0], "450 to 500": [1.9, 0.008, 0.1, 0.04, 6.7], "500 to 550": [0.2, 0.0, 0.0, 0.02, 0.0]}}, "run_times": ["r²SCAN+rVV10 relaxation, perturbation theory and Allen–Feldman sums in our DFT code, 5 runs (97 to 103 atoms): 698 to 922 s each on 16 vCPUs (AMD EPYC).", "r²SCAN+rVV10 relaxation, perturbation theory with a field and Allen–Feldman sums in our DFT code, 2 runs (97 to 103 atoms): 835 to 926 s each on 16 vCPUs (AMD EPYC)."]}